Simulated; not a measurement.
{"formula": "C12H30N4O4", "space_group": "P-1", "property": "electric field gradients and quadrupole couplings", "method": {"name": "r²SCAN+rVV10", "program": "dft", "known_error": "In our tests on 74 crystals, 83 quadrupole couplings of various elements lay typically 10% from the measured ones, and within 25% four times in five, though small ones can be far off."}, "notes": ["The gradients are for atoms at rest. Vzz is the tensor's principal value of largest size. A coupling is the size of eQVzz/h, for the isotope's tabulated quadrupole moment Q (Stone, IAEA, INDC(NDS)-0833, 2021). A site's number counts its element's sites in the structure's order.", "Our tests had no ²H, and no ¹⁴N in a molecule. Where water or a CH₃, NH₃ or NH₄ group turns, a measured coupling is an average, and can be far smaller.", "The remaining notes are on the crystal's structure and ground state.", "In a crystal of molecules, the gap in r²SCAN+rVV10 was typically 35 to 45% narrower than by G₀W₀ in our tests."], "caution": "Some of these results are doubtful; see the notes after them.", "structure": {"cell": {"a": 5.107, "b": 7.256, "c": 10.709, "alpha": 97.44, "beta": 95.41, "gamma": 103.64}, "sites": [["C", "2i", 0.0092, 0.2496, 0.0959], ["C", "2i", 0.0885, 0.4487, 0.7919], ["C", "2i", 0.1077, 0.9467, 0.9848], ["C", "2i", 0.2058, 0.6425, 0.8758], ["C", "2i", 0.3057, 0.3455, 0.7613], ["C", "2i", 0.4258, 0.212, 0.4129], ["H", "2i", 0.0173, 0.5305, 0.2971], ["H", "2i", 0.0633, 0.6426, 0.1617], ["H", "2i", 0.1156, 0.2323, 0.1857], ["H", "2i", 0.1633, 0.3363, 0.0479], ["H", "2i", 0.184, 0.2046, 0.5895], ["H", "2i", 0.2207, 0.9319, 0.0738], ["H", "2i", 0.1553, 0.7363, 0.5772], ["H", "2i", 0.1807, 0.9572, 0.3289], ["H", "2i", 0.2575, 0.0335, 0.9348], ["H", "2i", 0.3109, 0.6222, 0.9653], ["H", "2i", 0.2843, 0.5484, 0.509], ["H", "2i", 0.3615, 0.7309, 0.8297], ["H", "2i", 0.3989, 0.3079, 0.8476], ["H", "2i", 0.4672, 0.4385, 0.7209], ["H", "2i", 0.4698, 0.0296, 0.6675], ["O", "2i", 0.1968, 0.1692, 0.6751], ["O", "2i", 0.2317, 0.2819, 0.4446], ["N", "2i", 0.3159, 0.687, 0.5519], ["N", "2i", 0.3769, 0.0364, 0.3444]], "relaxed_in": "r²SCAN+rVV10", "starting_structure": "a measured one from the Crystallography Open Database"}, "values": {"sites": {"C1": {"Vzz_1e21_V_per_m2": -0.43, "asymmetry": 0.4}, "C2": {"Vzz_1e21_V_per_m2": -0.36, "asymmetry": 0.51}, "C3": {"Vzz_1e21_V_per_m2": -0.29, "asymmetry": 0.12}, "C4": {"Vzz_1e21_V_per_m2": -0.42, "asymmetry": 0.67}, "C5": {"Vzz_1e21_V_per_m2": 3.94, "asymmetry": 0.11}, "C6": {"Vzz_1e21_V_per_m2": 2.95, "asymmetry": 0.06}, "H1": {"Vzz_1e21_V_per_m2": 2.71, "asymmetry": 0.02, "isotope": "2H", "quadrupole_coupling_size_MHz": 0.188, "highest_NQR_line_MHz": 0.142}, "H2": {"Vzz_1e21_V_per_m2": 2.72, "asymmetry": 0.02, "isotope": "2H", "quadrupole_coupling_size_MHz": 0.188, "highest_NQR_line_MHz": 0.142}, "H3": {"Vzz_1e21_V_per_m2": 2.7, "asymmetry": 0.02, "isotope": "2H", "quadrupole_coupling_size_MHz": 0.187, "highest_NQR_line_MHz": 0.141}, "H4": {"Vzz_1e21_V_per_m2": 2.73, "asymmetry": 0.03, "isotope": "2H", "quadrupole_coupling_size_MHz": 0.189, "highest_NQR_line_MHz": 0.143}, "H5": {"Vzz_1e21_V_per_m2": 3.22, "asymmetry": 0.14, "isotope": "2H", "quadrupole_coupling_size_MHz": 0.223, "highest_NQR_line_MHz": 0.175}, "H6": {"Vzz_1e21_V_per_m2": 2.7, "asymmetry": 0.02, "isotope": "2H", "quadrupole_coupling_size_MHz": 0.187, "highest_NQR_line_MHz": 0.141}, "H7": {"Vzz_1e21_V_per_m2": 3.32, "asymmetry": 0.18, "isotope": "2H", "quadrupole_coupling_size_MHz": 0.229, "highest_NQR_line_MHz": 0.183}, "H8": {"Vzz_1e21_V_per_m2": 3.19, "asymmetry": 0.18, "isotope": "2H", "quadrupole_coupling_size_MHz": 0.221, "highest_NQR_line_MHz": 0.175}, "H9": {"Vzz_1e21_V_per_m2": 2.73, "asymmetry": 0.03, "isotope": "2H", "quadrupole_coupling_size_MHz": 0.189, "highest_NQR_line_MHz": 0.143}, "H10": {"Vzz_1e21_V_per_m2": 2.73, "asymmetry": 0.03, "isotope": "2H", "quadrupole_coupling_size_MHz": 0.188, "highest_NQR_line_MHz": 0.143}, "H11": {"Vzz_1e21_V_per_m2": 3.13, "asymmetry": 0.2, "isotope": "2H", "quadrupole_coupling_size_MHz": 0.216, "highest_NQR_line_MHz": 0.173}, "H12": {"Vzz_1e21_V_per_m2": 2.69, "asymmetry": 0.03, "isotope": "2H", "quadrupole_coupling_size_MHz": 0.186, "highest_NQR_line_MHz": 0.141}, "H13": {"Vzz_1e21_V_per_m2": 2.7, "asymmetry": 0.07, "isotope": "2H", "quadrupole_coupling_size_MHz": 0.186, "highest_NQR_line_MHz": 0.143}, "H14": {"Vzz_1e21_V_per_m2": 2.63, "asymmetry": 0.07, "isotope": "2H", "quadrupole_coupling_size_MHz": 0.182, "highest_NQR_line_MHz": 0.14}, "H15": {"Vzz_1e21_V_per_m2": 3.13, "asymmetry": 0.2, "isotope": "2H", "quadrupole_coupling_size_MHz": 0.216, "highest_NQR_line_MHz": 0.173}, "O1": {"Vzz_1e21_V_per_m2": -15.2, "asymmetry": 0.97, "isotope": "17O", "quadrupole_coupling_size_MHz": 9.41, "highest_NQR_line_MHz": 2.5}, "O2": {"Vzz_1e21_V_per_m2": 12.6, "asymmetry": 0.96, "isotope": "17O", "quadrupole_coupling_size_MHz": 7.81, "highest_NQR_line_MHz": 2.08}, "N1": {"Vzz_1e21_V_per_m2": -7.75, "asymmetry": 0.3, "Vzz_axis": "at 87° to the line to its nearest atom, an H", "isotope": "14N", "quadrupole_coupling_size_MHz": 3.83, "highest_NQR_line_MHz": 3.16}, "N2": {"Vzz_1e21_V_per_m2": -7.46, "asymmetry": 0.35, "Vzz_axis": "at 84° to the line to its nearest atom, an H", "isotope": "14N", "quadrupole_coupling_size_MHz": 3.69, "highest_NQR_line_MHz": 3.09}}}, "ground_state": {"method": "r²SCAN+rVV10", "program": "dft", "energy_above_hull_meV_per_atom": 61, "magnetic_order": "none"}, "notes_on_the_results": {"notes": ["By Löwdin's projections, N1's p orbital along the axis of Vzz holds 1.69 electrons, and the two across it 1.29 each on average; N2's p orbital along the axis of Vzz holds 1.68 electrons, and the two across it 1.29 each on average. These counts move charge from anions to cations, so they compare only between sites with like neighbours, and to about 0.03 electron. In our tests such counts followed large changes of a gradient, but not always those of about 10%.", "Where the asymmetry is near 1, Vzz's sign and axis say little.", "The remaining notes are on the crystal's structure and ground state.", "Its volume ends 8% smaller than in the measured structure from which it began. The calculation leaves out thermal and zero-point expansion."]}, "run_times": {"this_property": ["r²SCAN+rVV10 single point with electric field gradients (50 atoms, 120 k-points): 29 s on 16 vCPUs (Intel Xeon).", "r²SCAN+rVV10 single point (50 atoms, 120 k-points): 32 s on 16 vCPUs (Intel Xeon).", "Together these used 16 vCPU-minutes."]}}